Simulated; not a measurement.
{"formula": "Co3O5F", "space_group": "Pmn2_1", "property": "relaxed structure and formation energy", "method": {"name": "r²SCAN+U (U = 2.3 eV on Co)", "program": "dft", "known_error": "On oxides and halides with a U in our tests, it missed measured formation enthalpies by 0.03 eV per atom and volumes by 1% on average. Its competing phases and elements may have used any of our builds. Put on one zero, their energies agreed within 0.13 meV per atom in nine of ten, but about one magnetic run in fifty ended in another state."}, "notes": ["A learned potential took the relaxation's first steps, and DFT finished it. No distortion of lower symmetry was looked for, except any that an order of spins or orbitals brings, so the crystal may be unstable against one.", "The hull is built from a list of measured and predicted phases of these elements, in the same method. Most of those were relaxed by a learned potential and then loosely by DFT, which in a few left the potential's cell as it was.", "The energies of the metals with a U, and of O₂, F₂ and Cl₂, each have a shift that is fitted to measured formation enthalpies.", "In our tests on fluorides of Cr and Co, the method favoured the metal's higher valence by about 0.2 eV per metal atom, which bears on the energy above the hull.", "The states at the Fermi level are averaged over about 0.1 eV.", "A label such as Co1 counts that element's sites, in the structure's order.", "The formation energy is relative to Co's fitted energy, O₂'s fitted energy and F₂'s fitted energy.", "r²SCAN+U can choose the wrong magnetic order, or give one to a crystal that really has none."], "caution": "Some of these results are doubtful; see the notes after them.", "structure": {"cell": {"a": 2.844, "b": 4.403, "c": 12.583}, "sites": [["Co", "2a", 0, 0.2243, 0], ["Co", "2a", 0, 0.2274, 0.3216], ["Co", "2a", 0, 0.2688, 0.6605], ["O", "2a", 0, 0.5635, 0.0867], ["O", "2a", 0, 0.5972, 0.7491], ["O", "2a", 0, 0.8944, 0.2351], ["O", "2a", 0, 0.918, 0.9015], ["O", "2a", 0, 0.9379, 0.572], ["F", "2a", 0, 0.584, 0.4205]], "relaxed_in": "r²SCAN+U (U = 2.3 eV on Co)", "before_relaxation": {"source": "a calculated one from the Materials Project", "space_group": "Pmn2_1", "cell": {"a": 2.888, "b": 4.517, "c": 13.538}, "sites": [["Co", "2a", 0, 0.2153, 0], ["Co", "2a", 0, 0.2228, 0.3165], ["Co", "2a", 0, 0.2796, 0.6576], ["O", "2a", 0, 0.5304, 0.0955], ["O", "2a", 0, 0.58, 0.7567], ["O", "2a", 0, 0.9062, 0.2191], ["O", "2a", 0, 0.9441, 0.8874], ["O", "2a", 0, 0.9851, 0.5619], ["F", "2a", 0, 0.5619, 0.4273]]}}, "values": {"formation_energy_eV_per_atom": -1.072, "energy_above_hull_meV_per_atom": 170, "band_gap_eV": 0.0, "states_at_fermi_level_per_eV_per_atom": 0.2, "unenhanced_sommerfeld_coefficient_mJ_per_K2_per_mol_of_atoms": 0.48, "density_g_per_cm3": 5.81, "volume_Å3_per_atom": 8.75, "magnetic_order": "ferromagnetic", "kind_of_order_is_decided_in_this_method": true, "net_moment_μB_per_formula_unit": 2.0, "dimensions_of_bonding": 3, "is_polar": true, "nearest_neighbours_Å": {"Co–O": 1.83, "Co–F": 1.93}, "neighbours": {"Co1": "4 O (3 at 1.83 and 1 at 1.85 Å) and 2 F at 1.93 Å [CoO₄F₂ octahedron, angles 82 to 102°]", "Co2": "5 O (1 at 1.83 and 4 at 1.86 Å) and 1 F at 2.00 Å [CoO₅F octahedron, angles 80 to 100°]", "Co3": "6 O (2 at 1.83 and 4 at 1.85 Å) [CoO₆ octahedron, angles 80 to 101°]", "O1, O2, O3, O4 and O5": "3 Co at 1.83 to 1.86 Å", "F": "3 Co (2 at 1.93 and 1 at 2.00 Å)"}, "shortest_distances_of_other_pairs_Å": {"Co–Co": 2.84}, "lowest_mixture_of_other_formulas": [{"formula": "Co3O4", "space_group": "Fd-3m", "share_of_atoms": 0.648, "formation_energy_eV_per_atom": -1.309, "structure_is_from": "the Materials Project"}, {"formula": "O2", "share_of_atoms": 0.185}, {"formula": "CoF2", "space_group": "P4_2/mnm", "share_of_atoms": 0.167, "formation_energy_eV_per_atom": -2.363, "structure_is_from": "the Materials Project"}], "energy_above_that_mixture_meV_per_atom": 170}, "notes_on_the_results": {"notes": ["Through its 4 O and 2 F, Co1 shares edges with 2 Co, and corners with 8 Co (Co–O/F–Co 128 to 132°). Through its 5 O and 1 F, Co2 shares edges with 2 Co, and corners with 8 Co (Co–O/F–Co 128 to 132°). Through its 6 O, Co3 shares edges with 2 Co, and corners with 8 Co (Co–O–Co 128 to 129°).", "Another structure of this formula, one from the Materials Project in space group P2/m, lies 5 meV per atom above the crystal, which counts as a tie, and its volume is about 2% larger.", "Occupations of the d shells' natural orbitals, out of 1 for each spin, with U = 2.3 eV on Co: Co1, majority 0.99 × 3, 0.37, 0.32 and minority 0.99, 0.96, 0.88, 0.37, 0.31; Co2, majority 0.99 × 2, 0.98, 0.37, 0.34 and minority 0.98, 0.91 × 2, 0.37, 0.33; Co3, majority 1.00, 0.99 × 2, 0.46, 0.45 and minority 0.98, 0.91, 0.55, 0.42, 0.38.", "The electrons with a U may settle in several states, and this is the lowest that a search found in this cell.", "It has no gap, as the valence and conduction bands overlap, by at least 0.38 eV.", "The crystal comes out as a metal with its U, which suits insulators: a U favours moments, and an order of charges or orbitals that would open a gap can be missed."]}, "run_times": {"relaxation_and_ground_state": ["The learned potential PET-OMat, first guess at the structure, which DFT may not use (18 atoms): 13 s on 4 vCPUs (AMD EPYC).", "r²SCAN+U single point, 34 runs (18 atoms): from 14 s (30 k-points, spin-polarised, light settings) to 2.8 min (168 k-points, spin-polarised, light settings) on 4 vCPUs (AMD EPYC), summing to 26 min.", "r²SCAN+U single point, 44 runs (spin-polarised): from 17 s (18 atoms, 200 k-points, light settings) to 3.3 min (36 atoms, 288 k-points) on 16 vCPUs (AMD EPYC), summing to 37 min.", "r²SCAN+U search for the lowest filling of the orbitals, 4 runs (18 atoms, 18 k-points, spin-polarised, light settings): 37 s to 12 min each on 4 vCPUs (AMD EPYC), summing to 29 min.", "r²SCAN+U relaxation, 8 runs (spin-polarised): from 50 s (18 atoms, 216 k-points, 7 steps) to 6.2 min (36 atoms, 120 k-points, 16 steps) on 16 vCPUs (AMD EPYC), summing to 16 min.", "r²SCAN+U single point with band energies, 6 runs (18 atoms, 546 k-points, spin-polarised): from 35 s (bands at 10 k-points) to 98 s (bands at 401 k-points) on 16 vCPUs (AMD EPYC), summing to 5.9 min.", "Together these used 20 vCPU-hours."]}}